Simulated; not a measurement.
{"formula": "Cs5AuI4", "space_group": "I4/m", "property": "refractive index and optical absorption", "method": {"name": "r²SCAN+rVV10 by independent particles, moved to HSE06's gap, without excitons, local fields, phonons or spin–orbit coupling", "program": "dft", "known_error": "In our tests on 54 crystals with direct gaps over 1.2 eV, it missed the refractive index measured below the gap by 3% on average, while Abbe numbers were about a quarter too high, and absorption near the edge was often only half the measured."}, "notes": ["If p, d or f levels of Au and I form a band edge, spin–orbit coupling mixes them, which can shrink the spread between polarisations.", "The onsets rest on HSE06's gap, which is too narrow in such halides, and leave out excitons, which lower a real edge and so take back part of that error. In our tests on five, that gap lay from 1.5 eV under the measured edge of absorption to 0.3 above it.", "Coordinates of k are in the reciprocal axes of the conventional cell.", "The remaining notes are on the crystal's structure and ground state.", "In our tests on compounds of Rh, Ir, Pd, Pt or Au with oxygen or a halogen, the gap in r²SCAN+rVV10 was typically 30 to 50% narrower than HSE06's, which may itself be too wide.", "With spin–orbit coupling a gap in r²SCAN+rVV10 is usually too narrow, so it needn't be nearer the real one than the gap without."], "caution": "Some of these results are doubtful; see the notes after them.", "structure": {"cell": {"a": 11.968, "c": 7.595}, "sites": [["Cs", "2a", 0, 0, 0], ["Cs", "8h", 0.2117, 0.4029, 0], ["Au", "2b", 0, 0, 0.5], ["I", "8h", 0.0948, 0.6985, 0]], "relaxed_in": "r²SCAN+rVV10", "starting_structure": "a calculated one from the Alexandria database"}, "values": {"refractive_index_at_long_wavelengths": 1.78, "electronic_permittivity": 3.16, "refractive_index_at_589_nm": 1.84, "birefringence_at_long_wavelengths": 0.001, "birefringence_at_589_nm": 0.004, "abbe_number": 17, "onset_of_direct_absorption_at_1_per_μm_eV": 4.14, "onset_above_band_gap_eV": 0.04, "onset_of_direct_absorption_at_10_per_μm_eV": 4.14, "direct_absorption_at_589_nm_per_μm": 0, "efficiency_of_an_ideal_solar_cell_0.5_μm_thick_by_direct_absorption_percent": 0.0}, "ground_state": {"method": "r²SCAN+rVV10", "program": "dft", "energy_above_hull_meV_per_atom": 61, "magnetic_order": "none"}, "notes_on_the_results": {"notes": ["Every transition is moved up by 0.29 eV, which makes the least direct gap 4.14 eV, as in HSE06. The band gap in HSE06 is 4.11 eV, and without phonons nothing is absorbed between the two.", "The transition across r²SCAN+rVV10's least direct gap, at the zone-boundary point k = (0.5, 0, 0.5), is allowed: its Kane energy 2|p|²/m is 2.35 eV, as a mean over polarisations (0.11 across c and 6.8 along c).", "Some polarisation reaches 1 per μm at 4.14 eV, and at 4.36 eV all of them do, a spread of 0.22 eV. By axis, it is first reached at 4.36 eV across c and 4.14 eV along c.", "Up to 11 eV, the mean ε₂, smoothed by 0.1 eV, has peaks of 3.3 at 4.6 eV, 2.9 at 5.4 eV, 3.5 at 6.9 eV and 4.3 at 8.3 eV.", "Spin–orbit coupling, which is left out, narrows the least direct gap by 0.10 eV, and may move the onsets by as much."]}, "run_times": {"this_property": ["HSE06 single point with band energies (10 atoms, 3×3×3 k-mesh, bands at 5 k-points): 48 s on 16 vCPUs (Intel Xeon).", "r²SCAN+rVV10 single point with independent-particle optics (10 atoms, 32 k-points, 16-point k-mesh for the optics, 153 bands, k·p interpolation between the k-points): 1.9 min on 4 vCPUs (Intel Xeon).", "r²SCAN+rVV10 single point with independent-particle optics (10 atoms, 32 k-points, 1 k-point for the optics, 38 empty bands): 69 s on 4 vCPUs (Intel Xeon).", "Together these used 25 vCPU-minutes."]}}